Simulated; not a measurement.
{"formula": "LaScGa2", "space_group": "Fm-3m", "property": "relaxed structure and formation energy", "method": {"name": "r²SCAN", "program": "dft", "known_error": "On alloys and other crystals with few anions or none in our tests, it missed measured formation enthalpies by 0.05 eV per atom and volumes by 1.5% on average. Its competing phases and elements may have used any of our builds. Put on one zero, their energies agreed within 0.13 meV per atom in nine of ten, but about one magnetic run in fifty ended in another state."}, "notes": ["A learned potential took the relaxation's first steps, and DFT finished it. No distortion of lower symmetry was looked for, except any that an order of spins or orbitals brings, so the crystal may be unstable against one.", "The hull is built from a list of measured and predicted phases of these elements, in the same method. Most of those were relaxed by a learned potential and then loosely by DFT, which in a few left the potential's cell as it was.", "In our tests the cohesive energies of 22 transition metals missed by 0.4 eV per atom on average, and a compound carries its elements' errors in proportion.", "The states at the Fermi level are averaged over about 0.1 eV.", "The formation energy is relative to double hcp La, hcp Sc (ferromagnetic in r²SCAN, unlike the real metal; the moments lower that metal by about 40 meV per Sc atom) and α-Ga.", "Our list of phases has no other structure of this formula, so none was compared."], "structure": {"cell": {"a": 7.151}, "sites": [["La", "4a", 0, 0, 0], ["Sc", "4b", 0.5, 0.5, 0.5], ["Ga", "8c", 0.25, 0.25, 0.25]], "relaxed_in": "r²SCAN", "before_relaxation": {"source": "a calculated one from the Alexandria database", "space_group": "Fm-3m", "cell": {"a": 7.162}, "sites": [["La", "4a", 0, 0, 0], ["Sc", "4b", 0.5, 0.5, 0.5], ["Ga", "8c", 0.25, 0.25, 0.25]]}}, "values": {"formation_energy_eV_per_atom": -0.579, "energy_above_hull_meV_per_atom": 126, "cohesive_energy_eV_per_atom": 3.99, "band_gap_eV": 0.0, "states_at_fermi_level_per_eV_per_atom": 0.46, "unenhanced_sommerfeld_coefficient_mJ_per_K2_per_mol_of_atoms": 1.09, "density_g_per_cm3": 5.87, "volume_Å3_per_atom": 22.85, "magnetic_order": "none", "dimensions_of_bonding": 3, "is_polar": false, "nearest_neighbours_Å": {"La–Ga": 3.1, "Sc–Ga": 3.1}, "neighbours": {"La": "8 Ga at 3.10 Å and 6 Sc at 3.58 Å", "Sc": "8 Ga at 3.10 Å and 6 La at 3.58 Å", "Ga": "4 Sc at 3.10 Å and 4 La at 3.10 Å"}, "shortest_distances_of_other_pairs_Å": {"Ga–Ga": 3.58}, "lowest_mixture_of_other_formulas": [{"formula": "La2Sc3Ga4", "space_group": "P2_1/c", "share_of_atoms": 0.75, "formation_energy_eV_per_atom": -0.666, "structure_is_from": "Alexandria"}, {"formula": "LaGa2", "space_group": "P6/mmm", "share_of_atoms": 0.25, "formation_energy_eV_per_atom": -0.819, "structure_is_from": "the Materials Project"}], "energy_above_that_mixture_meV_per_atom": 126}, "notes_on_the_results": {"notes": ["No lower state came from starting with parallel or opposed spins."]}, "run_times": {"relaxation_and_ground_state": ["The learned potential PET-MAD, first guess at the structure, which DFT may not use (4 atoms): 13 s on 4 vCPUs (Intel Xeon).", "r²SCAN single point, 9 runs: from 6 s (4 atoms, 432 k-points, light settings) to 17 s (8 atoms, 256 k-points, spin-polarised, light settings) on 4 vCPUs (Intel Xeon), summing to 87 s.", "r²SCAN relaxation, 2 runs (4 atoms, 4 steps): 8 s (432 k-points) and 18 s (13×13×13 k-mesh) on 4 vCPUs (Intel Xeon).", "r²SCAN single point with band energies (4 atoms, 8×8×8 k-mesh, bands at 96 k-points): 9 s on 4 vCPUs (Intel Xeon).", "Together these used 9.0 vCPU-minutes."]}}